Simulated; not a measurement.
{"formula": "CuScSb2S5", "space_group": "Cmc2_1", "property": "point defect", "of": {"defect": "Te on Sb's site", "site": ["Sb", "4a", 0, 0.4123, 0.1866]}, "method": {"name": "r²SCAN+rVV10 supercell at one k-point, searched from several starting structures in PBEsol, corrected for its size, and set against HSE06's band edges", "program": "VASP 6.6.1, with our DFT code for the band edges and the permittivity, and pydefect 0.10.1 for the correction"}, "notes": ["Charges from +1 to −1 were calculated, in a supercell of 54 atoms whose images lie 10.6 Å apart. There, at one mean-value k-point, away from Γ, VASP relaxed 13 defect structures with PBEsol, and then, with r²SCAN+rVV10, the best at each charge that the defect held. A relaxation stops, often at its first step in the second functional, once it is predicted to gain under 4 meV more in the first or 8 meV in the second, and that gain is counted. One that runs out of steps may have up to 50 meV left. The size correction (after Kumagai and Oba) uses a static permittivity of 13 to 40 by axis. Of two sites it is on the one that is lowest at a charge of +1, by 0.04 eV in PBEsol. Its other charges were started only there, and on another site its levels may differ.", "Only the nearest neighbours are listed, so longer bonds may be left out.", "The remaining notes are on the crystal's structure and ground state.", "r²SCAN+rVV10 puts Cu's and Ag's filled d levels too high, so such a compound's gap is typically 0.6 to 1.1 eV too narrow, and can close."], "caution": "Some of these results are doubtful; see the notes after them.", "structure": {"cell": {"a": 3.777, "b": 17.925, "c": 11.718}, "sites": [["Cu", "4a", 0, 0.0737, 0], ["Sc", "4a", 0, 0.2997, 0.4495], ["Sb", "4a", 0, 0.3491, 0.7845], ["Sb", "4a", 0, 0.4123, 0.1866], ["S", "4a", 0, 0.0058, 0.163], ["S", "4a", 0, 0.1524, 0.4346], ["S", "4a", 0, 0.189, 0.0922], ["S", "4a", 0, 0.2115, 0.795], ["S", "4a", 0, 0.4412, 0.395]], "relaxed_in": "r²SCAN+rVV10", "starting_structure": "a calculated one from the Alexandria database"}, "values": {"host_band_gap_eV": 1.58, "stable_charges": null, "transition_levels": [{"charges": "+1/0", "above_valence_band_eV": null, "below_conduction_band_eV": null}, {"charges": "0/-1", "above_valence_band_eV": null, "below_conduction_band_eV": null}], "formation_energy_with_fermi_level_at_valence_band_top_eV": {"+1": 0.86, "0": null, "-1": 2.75}, "formation_energy_with_fermi_level_in_mid_gap_eV": null, "growth_for_these_energies": {"favours_the_defect": "most", "chemical_potentials_from_elements_at_0_K_eV": {"Te": -0.22, "Sb": 0.0}, "in_equilibrium_with": ["the phases into which the crystal would decompose, in its place", "elemental Sb", "solid Sb₈Te₉"]}, "unpaired_electrons": {"+1": 0, "0": 1, "-1": 0}}, "ground_state": {"method": "r²SCAN+rVV10", "program": "our DFT code", "energy_above_hull_meV_per_atom": 16, "magnetic_order": "none"}, "notes_on_the_results": {"notes": ["Aligned by the mean electrostatic potential, HSE06's valence-band top lies 0.50 eV below r²SCAN+rVV10's, and its conduction-band bottom 0.12 eV above r²SCAN+rVV10's, whose gap is 0.97 eV with the supercell's settings. These values leave out spin–orbit coupling, which narrows the ground state's gap by 0.02 eV. Unless it is said below, a deep level stays put while those edges move, so its depth changes by that edge's shift.", "At a charge of +1, it has 3 S at 2.47 Å, where Sb had 3 S at 2.50 to 2.54 Å. At a charge of −1, it has 4 S at 2.50 to 2.99 Å, where Sb had 3 S at 2.50 to 2.54 Å (of which 1 S is now 3.64 Å away), and lies 1.1 Å off the site. At a charge of 0 the defect has the localised electron. 32% of its orbital is on one Te, with 19% on one S and 15% in all on two Cu, up to 4.5 Å away. The Te's 3 bonds to S, of 2.47 Å, change by between −0.02 and +0.46 Å. The Te moves 0.41 Å relative to those neighbours.", "These energies put the crystal 16 meV per atom above its competing phases of other formulas, which is within the functional's error, so it is taken as level with them, which narrows the chemical potentials' range or fixes them.", "The following capture's numbers are only for information, and aren't settled, since the energy of one of its two charges isn't. At a charge of 0 the defect can capture a hole from the valence-band top, which frees 0.92 eV. The atoms then move, by 4.9 amu^½ Å in mass-weighted distance, and give 0.51 eV to phonons, so the emission peaks at 0.41 eV. Of that relaxation, 0.08 eV is the correction for the cell's size, mostly for the ions' polarisation beyond it. The motion and its forces are only those within the cell. By the forces that set off that motion, the phonons' mean energy is 15 meV, and so the Huang–Rhys factor is 35. That makes the band 0.20 eV wide at half its height in the cold, and 0.39 eV at 300 K. The two states' parabolas cross 0.08 eV up, which is the classical barrier to capture without light. Any error in HSE06's gap passes into these energies.", "At a charge of 0 the electron is loosely trapped. In our tests such ones came out up to 1.1 eV deeper than in HSE06, so that charge's energy and levels aren't settled. That charge may be the lowest in mid-gap, so the energy there isn't settled.", "These numbers aren't settled, and are only for information. The charges that came out stable are +1, 0 and −1. With the Fermi level at the valence-band top, the formation energy came out at 1.78 eV at a charge of 0. A localised carrier's energy is from an orbital of the distorted cell without it, and moves with its band edge from r²SCAN to HSE06. Counted from the valence-band top, the runs put the level (+1/0) at 0.92 eV and the level (0/−1) at 0.97 eV. In mid-gap the formation energy came out at 1.65 eV."], "on_the_method": {"known_error": "Twenty donors' levels were 0.15 eV from measured ones on average, but the seven deeper than 0.1 eV were 0.4 off and the worst 1.4; formation energies were 0.5 eV off for Schottky and Frenkel pairs, nearly all in halides, and a like calculation of neutral oxygen vacancies was 0.8 eV off."}}, "run_times": {"this_property": ["Our DFT code, r²SCAN single point, 2 runs (18 atoms): 16 s (24 k-points) and 47 s (120 k-points) on 4 vCPUs (AMD EPYC).", "Our DFT code, r²SCAN single point with band energies, 2 runs (18 atoms, 81 k-points): 16 s (bands at 16 k-points) and 26 s (bands at 86 k-points) on 16 vCPUs (AMD EPYC).", "Our DFT code, HSE06 single point with band energies (18 atoms, 60 k-points, bands at 2 k-points): 2.4 min on 32 vCPUs (Intel Xeon).", "Our DFT code, r²SCAN single point with band energies (18 atoms, 81 k-points, bands at 4 k-points): 25 s on 4 vCPUs (Intel Xeon).", "Our DFT code, r²SCAN DFPT Γ-point phonons, permittivity and Born charges with their ground state (18 atoms, 81 k-points, further k-points of its own for the field's response): 2.3 min on 16 vCPUs (Intel Xeon).", "pydefect, finite-size charge corrections, 17 runs: 2 to 3 s each on 4 vCPUs (AMD EPYC), summing to 39 s.", "Its runs, timed or not, include those on the perfect crystal, and any on an element, but not those behind its hull of competing phases."]}}